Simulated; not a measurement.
{"formula": "Ca5Ta4O15", "space_group": "P-3m1", "property": "elastic stiffness", "method": {"name": "r²SCAN, from the stresses under small strains with the atoms relaxed, at 0 K", "program": "dft", "known_error": "In our tests of r²SCAN on semiconductors and insulators without moments, the bulk modulus was typically 6% from the measured one (167 crystals), and the shear modulus 4%, mostly too high (57)."}, "notes": ["The values leave out spin–orbit coupling.", "The remaining notes are on the crystal's structure and ground state.", "In a wide-gap oxide of Ti, V, Nb, Ta, Mo or W, the gap in r²SCAN is typically 0 to 15% below the measured edge of absorption, by our tests.", "With spin–orbit coupling a gap in r²SCAN is usually too narrow, so it needn't be nearer the real one than the gap without."], "caution": "Some of these results are doubtful; see the notes after them.", "structure": {"cell": {"a": 5.575, "c": 11.34}, "sites": [["Ca", "1a", 0, 0, 0], ["Ca", "2d", "1/3", "2/3", 0.2385], ["Ca", "2d", "1/3", "2/3", 0.5463], ["Ta", "2c", 0, 0, 0.319], ["Ta", "2d", "1/3", "2/3", 0.8951], ["O", "3e", 0.5, 0, 0], ["O", "6i", 0.1625, 0.8375, 0.8058], ["O", "6i", 0.1723, 0.8277, 0.3941]], "relaxed_in": "r²SCAN", "starting_structure": "a calculated one from the Materials Project"}, "values": {"bulk_modulus_GPa": null, "shear_modulus_GPa": null, "young_modulus_GPa": null, "poisson_ratio": null, "elastically_stable": null, "elastic_constants_GPa": null, "density_g_per_cm3": 6.33}, "ground_state": {"method": "r²SCAN", "program": "dft", "energy_above_hull_meV_per_atom": 90, "magnetic_order": "none"}, "notes_on_the_results": {"notes": ["A strain of about 1% moves atoms by up to 0.34 Å, and that cell ends about 2 meV per atom below the relaxed crystal. So the crystal is unstable, or only a small barrier keeps it from a lower structure, and there are no reliable elastic constants. Atoms of the site O2, counting that element's sites in the structure's order, move furthest, one of them roughly along [1−1−1], under the strain ε₃ = −1%, ε₄ = −0.7%, ε₅ = +1.3% (x along a and y in the plane of a and b).", "A linear fit to the stresses all the same gives, in GPa, C₁₁ = 188, C₁₂ = 132, C₁₃ = 66.4, C₃₃ = 186, C₄₄ = −128, C₁₄ = 30.0 (atoms relaxed under strains of about 1%, x along a and y in the plane of a and b). By those the crystal would be mechanically unstable, but such a fit can't show that it is. These numbers may be far off, and don't count as results.", "That fit includes the lower structure's stress, so its numbers aren't this crystal's.", "The remaining notes are on the crystal's structure and ground state.", "Another structure of this formula, one built by analogy with a form of Sr₅Ta₄O₁₅, in space group P-3c1, lies 88 meV per atom below the crystal."]}, "run_times": {"this_property": ["r²SCAN relaxation in a fixed cell for the elastic constants, 4 runs (24 atoms, 81 k-points): from 31 s (8 steps) to 34 s (9 steps) on 16 vCPUs (AMD EPYC), summing to 2.2 min."]}}